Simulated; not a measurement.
{"formula": "Pd5Ag2Sn", "space_group": "I4/mmm", "property": "relaxed structure and formation energy", "method": {"name": "r²SCAN", "program": "dft", "known_error": "On alloys and other crystals with few anions or none in our tests, it missed measured formation enthalpies by 0.05 eV per atom and volumes by 1.5% on average. Its competing phases and elements may have used any of our builds. Put on one zero, their energies agreed within 0.13 meV per atom in nine of ten, but about one magnetic run in fifty ended in another state."}, "notes": ["A learned potential took the relaxation's first steps, and DFT finished it. No distortion of lower symmetry was looked for, except any that an order of spins or orbitals brings, so the crystal may be unstable against one.", "The values with spin–orbit coupling rest on a further run, with no atom moved. All the others leave it out.", "The hull is built from a list of measured and predicted phases of these elements, in the same method. Most of those were relaxed by a learned potential and then loosely by DFT, which in a few left the potential's cell as it was.", "In our tests the cohesive energies of 22 transition metals missed by 0.4 eV per atom on average, and a compound carries its elements' errors in proportion.", "The states at the Fermi level are averaged over about 0.1 eV.", "A label such as Pd1 counts that element's sites, in the structure's order.", "The formation energy is relative to fcc Pd (ferromagnetic in r²SCAN, unlike the real metal; the moments lower that metal by about 10 meV per Pd atom), fcc Ag and grey Sn.", "Our list of phases has no other structure of this formula, so none was compared.", "r²SCAN puts grey tin, the reference for Sn, about 0.1 eV per atom too far below white tin, the metal (against the real difference in Mehl et al., arXiv:2010.07168). So a metal's formation energy can be about 0.1 eV too high for each Sn atom, as our fit to measured intermetallics also finds, with a wide scatter. That changes its energy above the hull only where elemental Sn is a competing phase."], "values": {"formation_energy_eV_per_atom": -0.297, "energy_above_hull_meV_per_atom": 0, "cohesive_energy_eV_per_atom": 3.98, "band_gap_eV": 0.0, "states_at_fermi_level_per_eV_per_atom": 0.16, "unenhanced_sommerfeld_coefficient_mJ_per_K2_per_mol_of_atoms": 0.39, "density_g_per_cm3": 11.23, "volume_Å3_per_atom": 16.02, "magnetic_order": "none", "formation_energy_with_spin_orbit_eV_per_atom": -0.293, "band_gap_with_spin_orbit_eV": 0.0, "states_at_fermi_level_with_spin_orbit_per_eV_per_atom": 0.17, "dimensions_of_bonding": 3, "is_polar": false, "nearest_neighbours_Å": {"Pd–Pd": 2.77, "Pd–Sn": 2.77, "Pd–Ag": 2.81}, "neighbours": {"Pd1": "8 Pd at 2.77 Å and 4 Sn at 2.91 Å [cuboctahedron]", "Pd2": "6 Pd (2 at 2.77 and 4 at 2.91 Å), 2 Sn at 2.77 Å and 4 Ag (2 at 2.81 and 2 at 2.83 Å) [cuboctahedron]", "Ag": "8 Pd (4 at 2.81 and 4 at 2.83 Å) and 4 Ag at 2.91 Å [cuboctahedron]", "Sn": "12 Pd (8 at 2.77 and 4 at 2.91 Å) [cuboctahedron]"}, "shortest_distances_of_other_pairs_Å": {"Ag–Sn": 3.78}, "lowest_mixture_of_other_formulas": [{"formula": "PdAg", "space_group": "R-3m", "share_of_atoms": 0.5, "formation_energy_eV_per_atom": -0.076, "structure_is_from": "the Materials Project"}, {"formula": "Pd3Sn", "space_group": "Pm-3m", "share_of_atoms": 0.5, "formation_energy_eV_per_atom": -0.5, "structure_is_from": "the Materials Project"}], "energy_above_that_mixture_meV_per_atom": -9}, "structure": {"cell": {"a": 4.121, "c": 15.091}, "sites": [["Pd", "2a", 0, 0, 0], ["Pd", "8g", 0, 0.5, 0.1224], ["Ag", "4e", 0, 0, 0.2494], ["Sn", "2b", 0, 0, 0.5]], "relaxed_in": "r²SCAN", "before_relaxation": {"source": "a calculated one from the Alexandria database", "space_group": "I4/mmm", "cell": {"a": 4.162, "c": 15.249}, "sites": [["Pd", "2a", 0, 0, 0], ["Pd", "8g", 0, 0.5, 0.1222], ["Ag", "4e", 0, 0, 0.2494], ["Sn", "2b", 0, 0, 0.5]]}}, "notes_on_the_results": {"notes": ["The relaxed crystal is itself among the listed phases, one from Alexandria.", "No lower state came from starting with parallel spins.", "Its electrons could fill whole bands, but these overlap the next by at least 0.85 eV."]}, "run_times": {"relaxation_and_ground_state": ["The learned potential PET-MAD, first guess at the structure, which DFT may not use (8 atoms): 11 s on 4 vCPUs (Intel Xeon).", "r²SCAN single point, 5 runs (8 atoms): from 6 s (64 k-points, spin-polarised) to 19 s (800 k-points) on 4 vCPUs (Intel Xeon), summing to 48 s.", "r²SCAN relaxation (8 atoms, 400 k-points, 5 steps): 22 s on 4 vCPUs (Intel Xeon Platinum 8488C).", "r²SCAN single point with band energies, 4 runs (8 atoms, 400 k-points): from 8 s (bands at 25 k-points) to 42 s (bands at 546 k-points) on 4 vCPUs, summing to 96 s.", "r²SCAN single point with density of states (8 atoms, 147 k-points, 1,176-point k-mesh for the density of states): 9 s on 4 vCPUs (AMD EPYC 9R45).", "r²SCAN+SOC single point with density of states (8 atoms, 147 k-points, 1,176-point k-mesh for the density of states): 26 s on 4 vCPUs (Intel Xeon 6975P-C).", "Together these used 14 vCPU-minutes."]}}